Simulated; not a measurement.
{"formula": "C11H14N2O", "space_group": "C2/c", "property": "orbital make-up of the electronic states", "method": {"name": "r²SCAN+rVV10, with Löwdin's projections of the states", "program": "our DFT code", "known_error": "In our tests on 61 crystals, our DFT code and VASP agreed within 0.05 eV on a centre and 1 point on a share nine times in ten, but another choice of orbitals often changes a share by 10 to 60% of itself, and typically moves a centre by 0.1 eV, or by 0.3 for an early metal's d and 0.7 for a metal's p."}, "notes": ["Our DFT code projects the states on free atoms' orbitals, made orthogonal by Löwdin's method, and our own script averages over energy, so counts and shares are approximate.", "A shell's centre is the mean energy of the middle 80% of its filled states, over all its element's atoms, and its marks are the means around their 10% and 90% points. Its count includes its share of the bonds, so a formally empty shell has one too.", "What a shell has below the lowest energy that is counted, as in the 2s bands of N, O and F, is left out, so its count can be short.", "Energies are from the valence-band top, and states are counted down to −12 eV. A shell may have gaps between its marks, so its centre is a mean and needn't be a level. Weight in a distant band can pull a mark far out, and the centre too.", "The shares of the highest filled and the lowest empty state are means over any states that are degenerate with them. Those within 0.3 eV can differ, since a flatter band nearby can outweigh that state.", "The rest of the states lies in shells that aren't named, such as most elements' outer s, or in no orbital, as between the atoms.", "The remaining notes are on the crystal's structure and ground state.", "In a crystal of molecules, the gap in r²SCAN+rVV10 was typically 35 to 45% narrower than by G₀W₀ in our tests."], "structure": {"cell": {"a": 17.804, "b": 7.452, "c": 7.99, "beta": 109.87}, "sites": [["C", "4e", 0, 0.095, 0.25], ["C", "8f", 0.0395, 0.3999, 0.3283], ["C", "8f", 0.0425, 0.2123, 0.4088], ["C", "8f", 0.1242, 0.1406, 0.5203], ["C", "8f", 0.1581, 0.2495, 0.6929], ["C", "8f", 0.2411, 0.2101, 0.7896], ["H", "8f", 0.0032, 0.2089, 0.4897], ["H", "8f", 0.0437, 0.5084, 0.4226], ["H", "8f", 0.0897, 0.4142, 0.2796], ["H", "8f", 0.12, -0.0011, 0.5513], ["H", "8f", 0.1234, 0.2261, 0.7807], ["H", "8f", 0.1551, 0.3932, 0.6628], ["H", "8f", 0.1645, 0.15, 0.4433], ["O", "4e", 0, 0.9317, 0.25], ["N", "8f", 0.1919, 0.3178, 0.1364]], "relaxed_in": "r²SCAN+rVV10", "starting_structure": "a measured one from the Crystallography Open Database"}, "values": {"filled_shells": {"C 2p": {"electrons_per_atom": 2.8, "centre_eV": -4.56, "lower_mark_eV": -8.3, "upper_mark_eV": -2.1}, "H 1s": {"electrons_per_atom": 0.7, "centre_eV": -4.76, "lower_mark_eV": -9.4, "upper_mark_eV": -2.0}, "O 2p": {"electrons_per_atom": 4.6, "centre_eV": -3.47, "lower_mark_eV": -6.7, "upper_mark_eV": -0.1}, "N 2p": {"electrons_per_atom": 3.5, "centre_eV": -2.95, "lower_mark_eV": -4.5, "upper_mark_eV": -2.0}}, "shares_within_0.3_eV_of_the_valence_band_top_percent": {"O 2p": 57, "C 2p": 35, "H 1s": 4, "N 2p": 1, "the rest": 3}, "shares_within_0.3_eV_of_the_conduction_band_bottom_percent": {"C 2p": 57, "O 2p": 23, "H 1s": 11, "N 2p": 2, "the rest": 7}, "shares_of_the_highest_filled_state_percent": {"O 2p": 56, "C 2p": 37, "H 1s": 4, "N 2p": 1, "the rest": 3}, "shares_of_the_lowest_empty_state_percent": {"C 2p": 56, "O 2p": 23, "H 1s": 12, "N 2p": 3, "the rest": 7}}, "ground_state": {"method": "r²SCAN+rVV10", "program": "our DFT code", "energy_above_hull_meV_per_atom": 181, "magnetic_order": "none"}, "notes_on_the_results": {"notes": ["The remaining notes are on the crystal's structure and ground state.", "Its volume ends 8% smaller than in the measured structure from which it began. The calculation leaves out thermal and zero-point expansion."]}, "run_times": {"this_property": ["Our DFT code, r²SCAN+rVV10 single point with density of states (56 atoms, 4×4×4 k-mesh, 8×8×8 k-mesh for the density of states): 85 s on 16 vCPUs (Intel Xeon)."]}}